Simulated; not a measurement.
{"formula": "KAg3Mn(CN)6", "space_group": "P312", "property": "lattice thermal conductivity", "of": {"temperature_K": 300}, "method": {"name": "the phonons' Boltzmann equation with three-phonon, four-phonon and isotope scattering but none by spins, and wave-like tunnelling between branches, on forces from r²SCAN", "program": "The DFT code, phono3py 4.13 and FourPhonon 1.3, with our own scripts for the force constants", "known_error": "In our tests near 300 K, some in PBEsol, crystals that were too anharmonic for this method or had imaginary modes came out at 0.3 to 4 times the measured value."}, "notes": ["The forces are those of the antiferromagnetic state that was calculated, at 0 K. Heat that the spins carry is left out, and so is their scattering of phonons. That scattering would lower the lattice's part, above all where the spins are disordered. In our test at 300 K, MnF₂, MnO and MnTe, and NiO and Fe₂O₃ with a U, came out at 0.7 to 1.4 times their measured conductivities, but Cr₂O₃ at 3.4 times.", "Wavevectors q are in the reciprocal axes of the conventional cell.", "The remaining notes are on the crystal's structure and ground state.", "r²SCAN can choose the wrong magnetic order, or give one to a crystal that really has none."], "caution": "Some of these results are doubtful; see the notes after them.", "structure": {"cell": {"a": 6.757, "c": 8.212}, "sites": [["K", "1a", 0, 0, 0], ["Ag", "3k", 0.8263, 0.1737, 0.5], ["Mn", "1c", "1/3", "2/3", 0], ["C", "6l", 0.3398, 0.0166, 0.2857], ["N", "6l", 0.0756, 0.4066, 0.1643]], "relaxed_in": "r²SCAN", "starting_structure": "a measured one from the Crystallography Open Database"}, "values": {"conductivity_W_per_m_K": null}, "ground_state": {"method": "r²SCAN", "program": "dft", "energy_above_hull_meV_per_atom": 298, "magnetic_order": "antiferromagnetic"}, "notes_on_the_results": {"notes": ["The conductivity isn't settled, since the calculation gives its phonons a mean width of 40.7% of their frequencies, counting none as over 100%, which is too wide for the method, whose limit is 8%. That width may be the method's error, since the crystal has stiff bonds, with phonons up to 2211 cm⁻¹, and where such bonds swing, as in a molecular ion, this method can overstate four-phonon scattering. Without four-phonon scattering, whose calculated rates are unsure once they are so high, the mean width would be 3.7%. The fitted force constants give no imaginary phonon.", "The solution itself came to 0.97 W/(m K), as a mean over directions. That and the figures below may be far off, and count as no values. In our tests, crystals that were too anharmonic mostly came out at 0.4 to 0.9 times their measured conductivities, but CuI at 4 times. The force constants were fitted to the forces in 44 randomly displaced supercells, with Born charges found by perturbation theory with PBEsol+U, on the crystal as relaxed in that, with a U of 3.9 eV on Mn.", "By direction, the solution came to 0.49 W/(m K) in the plane of a and b, and 1.94 along c.", "The heat capacity is 1.72 MJ/(m³ K). In displacements as large as classical thermal motion's, the cubic forces are 19% of the harmonic ones. The strongest bonds set that figure, which says little of a loosely held atom. Over all the modes, most of which carry little heat, the phonons' widths are on average 40.7% of their frequencies, and would be 3.7% without four-phonon scattering. Four-phonon collisions make 66% of the scattering of those that carry the heat.", "Half of the heat is carried by phonons below 65 cm⁻¹, and nine tenths below 225, in a spectrum that reaches 2211 and whose widest gap runs from 448 to 2194. Half is carried by free paths of over 0.68 nm, in modes that hold 3.4% of the heat capacity. Half is carried by phonons that are faster than 1.4 km/s, and half by those that live longer than 0.44 ps. These medians follow whichever modes still carry the heat, so more scattering can raise them. Those figures are of the mean over directions. In the worst one, half of the heat is carried by modes that hold 2.3% of the heat capacity, and the carriers' velocities have a median component that way of 0.79 km/s, and their lifetimes a median of 0.43 ps. In the best, those are 2.2%, 1.4 km/s and 0.45 ps.", "By frequency, in steps of 50 cm⁻¹ from zero, the shares of the heat are 42, 26, 11, 9, 2, 0, 0, 2 and 8%. By branch, counted from the lowest at each wavevector, the first 6 carry 11, 20, 4, 2, 0 and 4%, and the other 45 together 59%.", "These are the 8 modes with the largest shares of the heat on this mesh of 343 wavevectors, each with its number of equivalent wavevectors, its frequency, speed and lifetime, and their joint share: branch 2 at q = (1/7, 0, 1/7), ×12, 18 cm⁻¹, 2.3 km/s, 3.6 ps, 10.0%; branch 2 at q = (1/7, 0, 0), ×6, 17 cm⁻¹, 1.6 km/s, 3.6 ps, 3.1%; branch 2 at q = (0, 0, 1/7), ×2, 13 cm⁻¹, 2.4 km/s, 6.2 ps, 2.8%; branch 3 at q = (1/7, 0, 0), ×6, 21 cm⁻¹, 2.0 km/s, 1.9 ps, 2.4%; branch 1 at q = (1/7, 0, 1/7), ×12, 13 cm⁻¹, 1.4 km/s, 2.4 ps, 2.3%; branch 1 at q = (1/7, 0, 0), ×6, 6 cm⁻¹, 0.83 km/s, 7.9 ps, 1.8%; branch 1 at q = (2/7, 0, 1/7), ×12, 21 cm⁻¹, 1.6 km/s, 1.4 ps, 1.4%; branch 2 at q = (1/7, 1/7, 0), ×6, 23 cm⁻¹, 1.5 km/s, 2.5 ps, 1.2%. The modes nearest Γ also stand for the longer waves that the mesh misses, so their shares, and those of the lowest frequencies, depend on the mesh. The four-phonon rates are sampled at random, so the lifetime and share of a mode that is scattered mostly that way can be far off.", "It would be 52% higher without four-phonon scattering, the same with one isotope of each element, and the same by relaxation times. Tunnelling between modes gives 86% of it, or 0.84 W/(m K), which is left out of the shares of the heat above. In grains of 100 nm, whose walls scatter every phonon, it is 0.97 W/(m K), or 100% as much. That includes 0.84 W/(m K) of tunnelling, which was calculated again with the walls' scattering added to the modes' widths. Of the heat in those grains, tunnelling aside, half is carried below 71 cm⁻¹ and nine tenths below 290, and the lowest three branches carry 33%. With tunnelling, the conductivity within such a grain is 0.49 W/(m K) along a, 0.49 along b and 1.93 along c. Tunnelling isn't calculated again for the mean values without four-phonon scattering and with one isotope of each element, but is held at 0.84 W/(m K).", "By the fitted force constants, the lowest optical mode at Γ is 39 cm⁻¹, moving the atoms mostly perpendicular to c, with 94% of its kinetic energy on Ag; and the lowest mode of the waves that double the cell, at M, is 23 cm⁻¹, with 52% of its kinetic energy on Ag, 14% on N, 13% on K, 10% on C and 10% on Mn. Under 40 cm⁻¹ the fit can be off by tens of cm⁻¹, and can hide a weak instability. A mode can be low because its atoms are heavy, so these shares needn't show which atom is held most loosely.", "At 300 K its phonons are strongly damped. Heat then also shifts their frequencies, which is left out, and can change the value by a third or more. The widths and the four-phonon share may be too high, and the conductivity too low, since the crystal has stiff bonds, with phonons up to 2211 cm⁻¹, and where such bonds swing, as in a molecular ion, this method can overstate four-phonon scattering.", "A separate calculation of its harmonic spectrum, by frozen waves, found no imaginary mode at its own wavevectors.", "The remaining notes are on the crystal's structure and ground state.", "Without a U, the gap in r²SCAN of a compound with moments on an open d shell can be several times too narrow."]}, "run_times": {"this_property": ["Drawing of randomly displaced supercells: 2 s on 4 vCPUs (Intel Xeon).", "r²SCAN single point, 48 runs (spin-polarised): from 27 s (102 atoms, 3 k-points) to 4.5 min (170 atoms, 2×2×2 k-mesh) on 16 vCPUs, summing to 64 min.", "PBEsol+U single point (34 atoms, 32 k-points, spin-polarised): 58 s on 4 vCPUs (Intel Xeon).", "PBEsol+U single point (34 atoms, 75 k-points, spin-polarised): 38 s on 16 vCPUs (Intel Xeon).", "PBEsol+U relaxation (34 atoms, 32 k-points, spin-polarised, 5 steps): 30 s on 16 vCPUs (Intel Xeon).", "PBEsol+U single point with band energies, 2 runs (34 atoms, 75 k-points, spin-polarised): 49 s (bands at 3 k-points) and 96 s (bands at 28 k-points) on 16 vCPUs (Intel Xeon).", "PBEsol+U DFPT permittivity and Born charges with their ground state (34 atoms, 32 k-points, further k-points of its own for the field's response, spin-polarised): 3.8 min on 16 vCPUs (Intel Xeon).", "phono3py and FourPhonon, phonon Boltzmann transport with three-phonon scattering and randomly sampled four-phonon processes, after a fit of force constants to given forces (17 atoms, 343 three-phonon q-points): 4.9 min on 16 vCPUs (AMD EPYC).", "Together these used 20 vCPU-hours."]}}